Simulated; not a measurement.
{"formula": "K3Fe2Cl8", "space_group": "P-1", "property": "band gap", "method": {"name": "HSE06, without phonons or spin–orbit coupling", "program": "dft", "known_error": "In our tests on 44 magnetic insulators of 3d metals, HSE06 missed the measured gap, mostly an edge of absorption, by 0.7 eV on average, and was usually too wide."}, "notes": ["Whether the gap is direct is judged in the zone of the magnetic cell, which is twice as large as the crystal's primitive cell and folds its bands.", "HSE06 can hold up moments and open a false gap in a compound that is really a metal, as many with one d electron or a mixed valence are.", "The remaining notes are on the crystal's structure and ground state.", "r²SCAN+U+rVV10 can choose the wrong magnetic order, or give one to a crystal that really has none.", "With a U, an order of the d orbitals can distort a crystal far more than it really does."], "caution": "The crystal's structure or ground state is in some doubt; see the notes after the results.", "values": {"band_gap_eV": 0.07, "gap_type": "direct", "least_direct_gap_eV": 0.07, "sizes_of_the_largest_moments_within_atomic_spheres_μB": {"Fe": 3.75}}, "structure": {"cell": {"a": 7.001, "b": 7.02, "c": 9.402, "alpha": 111.61, "beta": 90.11, "gamma": 119.56}, "sites": [["K", "1a", 0, 0, 0], ["K", "2i", 0.2005, 0.4011, 0.6009], ["Fe", "2i", 0.4086, 0.8142, 0.2198], ["Cl", "2i", 0.2071, 0.5263, 0.3047], ["Cl", "2i", 0.2189, 0.0096, 0.6898], ["Cl", "2i", 0.3204, 0.6387, 0.9571], ["Cl", "2i", 0.3252, 0.1033, 0.3108]], "relaxed_in": "r²SCAN+U+rVV10 (U = 2.5 eV on Fe)", "starting_structure": "a calculated one from the Alexandria database"}, "ground_state": {"method": "r²SCAN+U+rVV10", "program": "dft", "energy_above_hull_meV_per_atom": 45, "band_gap_eV": 0.0, "magnetic_order": "antiferromagnetic", "kind_of_order_is_decided_in_this_method": false}, "notes_on_the_results": {"notes": ["The remaining notes are on the crystal's structure and ground state.", "The crystal's relaxation began in space group R-3m with 13 atoms in the primitive cell, and didn't keep that symmetry.", "The magnetic order is undecided, since the lowest states are too close to rank with confidence.", "The ground state's Fermi level lies less than 0.1 eV above a gap of about 1.6 eV, with 2 electrons between them for every 26 atoms, and less than 0.1 eV below a gap of about 1.6 eV, with 2 holes between them for every 26 atoms.", "The crystal comes out as a metal with its U, which suits insulators: a U favours moments, and an order of charges or orbitals that would open a gap can be missed."]}, "run_times": {"this_property": ["HSE06 single point with band energies, 3 runs (26 atoms, 12 k-points, spin-polarised): from 76 s (bands at 7 k-points) to 94 s (bands at 11 k-points) on 32 vCPUs (Intel Xeon), summing to 4.3 min.", "PBEsol+U single point, 2 runs (26 atoms, 4 k-points, spin-polarised): 13 s each on 4 vCPUs (AMD EPYC).", "PBEsol+U search for the lowest filling of the orbitals (26 atoms, 4 k-points, spin-polarised, light settings): 6.4 min on 4 vCPUs (AMD EPYC).", "Together these used 2.7 vCPU-hours."]}}